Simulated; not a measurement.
{"formula": "Cs2PuO5", "space_group": "P4/mmm", "property": "Bader charges", "method": {"name": "r²SCAN+rVV10, with Bader's analysis of the density", "program": "our DFT code", "known_error": "In our tests on over 100 crystals, our DFT code's and VASP's mean charges of an element differed by 0.01 e in the median, and by about 0.3 e at most, in perchlorates, where our DFT code's match a calculation with all the electrons."}, "notes": ["Sites are numbered by element in the order of the structure's list, and are given only where an element's atoms differ by 0.05 e or more.", "A Bader charge is not an oxidation state: in a salt it's usually smaller, and in an alloy it also counts how the atoms share the space.", "Our own script averages the atoms' charges, and gives any maximum of the density on a bond between two like atoms of a non-metal or metalloid to those atoms.", "The values leave out spin–orbit coupling.", "The remaining notes are on the crystal's structure and ground state.", "Another structure of this formula, one from Alexandria in space group P4/mmm too, with much the same sites, lies 9 meV per atom below the crystal.", "The ground state's two gaps alone don't show whether spin–orbit coupling has inverted the bands.", "Where empty 5f levels set the gap, that in r²SCAN+rVV10 can be far narrower than a hybrid functional's, and we haven't tested it against measurement.", "With spin–orbit coupling a gap in r²SCAN+rVV10 is usually too narrow, unless the bands are inverted, so it needn't be nearer the real one than the gap without."], "structure": {"cell": {"a": 6.57, "c": 4.312}, "sites": [["Cs", "2e", 0, 0.5, 0.5], ["Pu", "1a", 0, 0, 0], ["O", "1b", 0, 0, 0.5], ["O", "4j", 0.2008, 0.2008, 0]], "relaxed_in": "r²SCAN+rVV10", "starting_structure": "a calculated one from the Alexandria database"}, "values": {"mean_charges_e": {"Cs": 0.9, "Pu": 2.81, "O": -0.92}, "charges_of_unlike_sites_e": {"O1": -1.06, "O2": -0.89}, "mean_basin_volumes_Å3": {"Cs": 35.0, "Pu": 12.3, "O": 16.5}}, "ground_state": {"method": "r²SCAN+rVV10", "program": "our DFT code", "energy_above_hull_meV_per_atom": 96, "magnetic_order": "none"}, "notes_on_the_results": {"notes": ["The basins leave out 12% of the cell, where the density is under 0.001 electrons per bohr³."]}, "run_times": {"this_property": ["Our DFT code, r²SCAN+rVV10 single point with Bader charges (8 atoms, 192 k-points): 38 s on 4 vCPUs (Intel Xeon)."]}}